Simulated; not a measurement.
{"material": "LaPt₂ on CdTe(001)", "family": "metallic compounds on III–V and II–VI semiconductors", "design": {"semiconductor": "CdTe", "face": "(001)", "contact": "LaPt2"}, "name": "LaPt₂ on CdTe(001)", "semiconductor": "CdTe", "semiconductor_face": "(001)", "contact": "LaPt2", "contact_structure": "relaxed from COD 1523578", "contact_space_group": "Fd-3m", "spin": "none, so any magnetic order is left out", "terminating_element": null, "segregated_element": null, "method": "Periodic cells of alternating semiconductor and contact, each with two interfaces and its own orientation of the contact, which takes the strain. The learned potential PET-MAD chose each cell's endings and arrangement. Our DFT code then relaxed all but the semiconductor's middle in r²SCAN (PAW, 480 eV). A barrier joins r²SCAN's Fermi level to the bulk's HSE06 band edges through the electrostatic potential in that middle, with spin–orbit coupling in the valence edge. It and the interface energy are means of the cell's two interfaces. The interface energy is against the bulk semiconductor and the strained contact, whose strain energy is the learned potential's, at the chemical potentials given, which are in the middle of any range that is left free, and against the pure element for any added atoms. That with no reservoir has each cell at the potentials that favour it least, of those that the two crystals allow. A relaxation has settled once its forces are under 0.12 eV/Å and the next step promises under 0.03 eV, or once they are under 0.35 eV/Å and two steps have gained under 0.03 eV.", "check_against_measurements": {"summary": "This method failed its comparison with measurements on such contacts. Against 47 published barriers of cleanly laid contacts on III–V crystals, nearly all pure metals and two on an antimony-covered face, it was 0.30 eV off (root mean square), and 0.19 eV too low on average. The difference between two contacts on one crystal was 0.22 eV off, which is worse than the 0.17 eV of predicting none, though the difference between two semiconductors under one metal did beat that. These compounds, the ordered alloys and interface energies are unchecked. So these values are this method's, and aren't known to be a real contact's.", "properties": {}}, "notes": ["every interface is clean and at 0 K; the search lets the outer 3 to 4 Å of each crystal mix, which for a reactive metal can take up most or all of the contact, as that may be only 11 Å thick", "the search is short and can miss the lowest arrangement, and the barriers have no image lowering or band bending", "the k-mesh is shifted to leave out the zone's centre, so states at a band's very edge aren't sampled; a negative barrier means that the Fermi level lies in the band, and its size is rough", "VASP supplied the band edges' small steps from the k-mesh to the true extrema, and the spin–orbit shift", "the comparison with measurements above has no II–VI crystal; in a separate one, electron barriers on ZnS, ZnTe and CdTe were nearly 0.4 eV too low"], "caution": "Some of these results are doubtful; see the notes after them.", "electron_barrier_eV": 0.37, "hole_barrier_eV": 0.87, "hse06_band_gap_eV": 1.24, "interface_energy_J_per_m2": -0.04, "interface_energy_with_no_reservoir_J_per_m2": 0.39, "values_are": "means over the cells", "cells_without_a_result": 0, "barrier_standard_error_eV": 0.14, "barrier_standard_error_is": "from the 0.14 eV by which such a contact's cells usually scatter", "chemical_potentials_against_the_elements_eV": {"Cd": -0.57, "Te": -0.57, "La": -1.74, "Pt": -0.87}, "cells": [{"contact_face": "(100)", "contact_strains_percent": [-6.2, -6.2], "area_angstrom2": 107.6, "formula": "Cd33La29Pt60Te40", "electron_barrier_eV": 0.37, "hole_barrier_eV": 0.87, "interface_energy_J_per_m2": -0.04, "rough_electron_barriers_at_the_semiconductors_upper_and_lower_faces_from_the_field_in_its_middle_eV": [0.3, 0.43], "k_mesh": [4, 4, 1], "largest_force_eV_per_angstrom": 0.047, "relaxation_settled": true, "thickest_mixed_layer_angstrom": 1.4, "contact_atoms": 89, "contact_atoms_over_3.6_angstrom_from_the_semiconductors": 65, "structure_from_the_learned_potential": {"lattice_angstrom": [[4.639, 9.278, 0.0], [-9.278, 4.639, 0.0], [-0.301, 3.381, 41.409]], "species": ["Pt", "Pt", "La", "Pt", "Pt", "Pt", "La", "Pt", "Pt", "La", "La", "La", "Pt", "Pt", "Pt", "Te", "Pt", "Pt", "La", "Cd", "La", "Te", "La", "Te", "Te", "Te", "Cd", "Cd", "Cd", "Te", "Te", "Te", "Te", "Te", "Cd", "Cd", "Cd", "Cd", "Cd", "Te", "Te", "Te", "Te", "Te", "Cd", "Cd", "Cd", "Cd", "Cd", "Te", "Te", "Te", "Te", "Te", "Cd", "Cd", "Cd", "Cd", "Cd", "Te", "Te", "Te", "Te", "Te", "Cd", "Cd", "Cd", "Cd", "Cd", "Te", "Te", "Te", "Te", "Te", "Cd", "Cd", "Cd", "Cd", "Cd", "Te", "Te", "Te", "Te", "Te", "Cd", "Cd", "Cd", "Cd", "Te", "Te", "Te", "La", "Te", "Te", "Pt", "La", "La", "La", "Pt", "Pt", "Pt", "Pt", "Pt", "Pt", "La", "Pt", "La", "La", "Pt", "Pt", "Pt", "Pt", "Pt", "Pt", "Pt", "Pt", "La", "La", "Pt", "Pt", "Pt", "Pt", "Pt", "Pt", "Pt", "Pt", "La", "La", "La", "La", "Pt", "Pt", "Pt", "Pt", "Pt", "Pt", "Pt", "Pt", "La", "La", "La", "La", "Pt", "Pt", "Pt", "Pt", "Pt", "Pt", "Pt", "Pt", "La", "La", "La", "La", "Pt", "Pt", "Pt", "Pt", "Pt", "Pt", "Pt", "Pt"], "cartesian_positions_angstrom": [[3.758, 6.382, -15.139], [-1.218, 7.895, -16.326], [0.204, 0.239, -15.454], [-5.711, 5.566, -15.308], [-3.018, 9.85, -15.058], [-0.937, 2.888, -15.287], [-3.905, 2.787, -15.506], [-0.448, 5.558, -15.204], [-2.151, 12.393, -15.141], [-7.121, 8.374, -14.882], [1.188, 7.86, -14.319], [-2.975, 6.671, -14.306], [-1.897, 1.15, -13.506], [-4.837, 8.939, -13.37], [-7.047, 4.981, -13.159], [-1.458, 9.485, -12.835], [-2.16, 3.815, -13.107], [0.367, 4.974, -12.77], [-4.111, 11.589, -12.472], [-5.351, 6.694, -11.851], [0.227, 2.184, -11.714], [2.552, 8.93, -11.323], [-4.181, 2.296, -11.426], [-6.674, 9.316, -11.389], [-2.874, 5.339, -11.122], [-6.956, 4.302, -10.606], [-0.067, 5.896, -10.272], [4.468, 9.184, -8.885], [-4.633, 4.728, -8.611], [-0.024, 2.593, -8.327], [-4.687, 11.214, -8.235], [0.071, 11.334, -8.164], [-4.656, 7.369, -8.187], [0.008, 7.471, -8.102], [2.295, 6.911, -6.574], [-2.248, 2.317, -6.506], [-2.314, 6.961, -6.584], [-2.417, 11.567, -6.567], [-6.952, 6.983, -6.568], [2.32, 9.278, -4.92], [-2.32, 4.639, -4.92], [-2.32, 9.278, -4.92], [-6.959, 4.639, -4.92], [-6.959, 9.278, -4.92], [-4.639, 9.278, -3.28], [0.0, 0.0, -3.28], [0.0, 4.639, -3.28], [0.0, 9.278, -3.28], [-4.639, 4.639, -3.28], [-4.639, 11.598, -1.64], [0.0, 2.32, -1.64], [0.0, 6.959, -1.64], [0.0, 11.598, -1.64], [-4.639, 6.959, -1.64], [-2.32, 6.959, 0.0], [-2.32, 11.598, 0.0], [-6.959, 6.959, 0.0], [2.32, 6.959, 0.0], [-2.32, 2.32, 0.0], [-2.32, 9.278, 1.64], [-6.959, 4.639, 1.64], [-6.959, 9.278, 1.64], [2.32, 9.278, 1.64], [-2.32, 4.639, 1.64], [0.0, 4.639, 3.28], [0.0, 9.278, 3.28], [-4.639, 4.639, 3.28], [-4.639, 9.278, 3.28], [0.0, 0.0, 3.28], [0.0, 6.959, 4.92], [0.0, 11.598, 4.92], [-4.639, 6.959, 4.92], [-4.639, 11.598, 4.92], [0.0, 2.32, 4.92], [-6.95, 6.688, 6.554], [2.346, 7.116, 6.592], [-2.281, 2.249, 6.515], [-2.328, 7.008, 6.501], [-2.314, 11.642, 6.582], [2.198, 4.577, 7.999], [2.045, 9.4, 8.223], [-2.332, 4.641, 8.128], [-7.338, 4.546, 8.368], [-2.181, 9.226, 8.233], [-4.704, 9.512, 9.305], [-4.803, 4.207, 9.352], [-0.04, 4.868, 9.712], [2.771, 9.97, 10.85], [0.974, 7.189, 11.041], [-4.902, 6.627, 11.167], [-0.108, 11.267, 11.226], [-2.022, 8.289, 11.414], [-3.832, 11.201, 11.638], [0.028, 3.319, 12.102], [3.486, 7.944, 12.605], [-6.25, 9.29, 12.793], [-3.143, 4.309, 12.899], [-7.535, 5.126, 12.829], [-1.121, 1.267, 13.41], [1.161, 6.664, 13.584], [-5.722, 2.878, 13.6], [-4.086, 7.389, 13.612], [-2.726, 9.864, 13.697], [-1.506, 6.44, 13.854], [0.65, 9.611, 14.077], [-6.559, 7.311, 15.069], [3.749, 7.932, 15.412], [-0.255, 4.168, 15.424], [-1.855, 8.309, 15.802], [-4.138, 3.317, 15.704], [0.497, 1.25, 15.708], [2.372, 5.356, 15.718], [-6.511, 4.541, 15.594], [-4.429, 9.113, 15.732], [-2.077, 1.746, 15.865], [0.518, 7.192, 16.041], [-3.996, 6.164, 16.239], [-1.998, 11.019, 16.491], [-6.008, 8.569, 17.896], [-1.351, 6.311, 17.868], [-3.597, 13.201, 17.796], [0.895, 10.97, 17.984], [-7.014, 6.226, 17.791], [-2.41, 3.935, 17.741], [-4.764, 10.877, 17.842], [-0.302, 8.72, 18.059], [-0.729, 1.547, 18.533], [-5.344, 4.021, 18.813], [1.579, 6.279, 18.588], [-3.141, 8.59, 18.792], [-5.383, 6.849, 19.931], [-0.763, 4.442, 19.858], [-3.025, 11.533, 19.942], [1.587, 9.211, 19.991], [1.538, 3.252, 19.919], [-3.063, 5.644, 19.914], [3.884, 8.013, 19.849], [-0.716, 10.421, 20.17], [-5.366, 9.858, 21.016], [-0.747, 7.479, 20.981], [-7.737, 5.035, 21.077], [-3.04, 2.736, 21.048], [-4.828, 5.116, 21.971], [-0.194, 2.812, 22.054], [-2.562, 9.796, 22.071], [2.148, 7.453, 21.962], [-1.398, 12.093, 22.257], [3.416, 9.694, 22.023], [-3.653, 7.431, 21.935], [1.001, 5.121, 21.805], [-4.245, 12.065, 23.808], [0.504, 9.685, 23.522], [-6.591, 7.483, 23.25], [-1.91, 5.091, 23.164], [-4.038, 3.526, 24.128], [0.494, 1.06, 24.106], [-1.98, 7.946, 24.018], [2.723, 5.714, 23.938], [-6.348, 4.699, 24.258], [-1.912, 2.054, 24.231], [-4.268, 9.072, 24.117], [0.353, 6.713, 23.962]]}, "structure_relaxed_in_r2scan": {"lattice_angstrom": [[4.639, 9.278, 0.0], [-9.278, 4.639, 0.0], [-0.348, 3.433, 41.485]], "species": ["Pt", "Pt", "La", "Pt", "Pt", "Pt", "La", "Pt", "Pt", "La", "La", "La", "Pt", "Pt", "Pt", "Te", "Pt", "Pt", "La", "Cd", "La", "Te", "La", "Te", "Te", "Te", "Cd", "Cd", "Cd", "Te", "Te", "Te", "Te", "Te", "Cd", "Cd", "Cd", "Cd", "Cd", "Te", "Te", "Te", "Te", "Te", "Cd", "Cd", "Cd", "Cd", "Cd", "Te", "Te", "Te", "Te", "Te", "Cd", "Cd", "Cd", "Cd", "Cd", "Te", "Te", "Te", "Te", "Te", "Cd", "Cd", "Cd", "Cd", "Cd", "Te", "Te", "Te", "Te", "Te", "Cd", "Cd", "Cd", "Cd", "Cd", "Te", "Te", "Te", "Te", "Te", "Cd", "Cd", "Cd", "Cd", "Te", "Te", "Te", "La", "Te", "Te", "Pt", "La", "La", "La", "Pt", "Pt", "Pt", "Pt", "Pt", "Pt", "La", "Pt", "La", "La", "Pt", "Pt", "Pt", "Pt", "Pt", "Pt", "Pt", "Pt", "La", "La", "Pt", "Pt", "Pt", "Pt", "Pt", "Pt", "Pt", "Pt", "La", "La", "La", "La", "Pt", "Pt", "Pt", "Pt", "Pt", "Pt", "Pt", "Pt", "La", "La", "La", "La", "Pt", "Pt", "Pt", "Pt", "Pt", "Pt", "Pt", "Pt", "La", "La", "La", "La", "Pt", "Pt", "Pt", "Pt", "Pt", "Pt", "Pt", "Pt"], "cartesian_positions_angstrom": [[3.696, 6.371, -15.186], [-1.176, 7.869, -16.355], [0.305, 0.234, -15.54], [-5.664, 5.595, -15.309], [-3.04, 9.883, -15.131], [-0.912, 2.838, -15.338], [-3.873, 2.815, -15.528], [-0.47, 5.52, -15.16], [-2.097, 12.365, -15.144], [-7.112, 8.372, -14.896], [1.21, 7.893, -14.362], [-2.958, 6.676, -14.273], [-1.776, 1.103, -13.543], [-4.836, 8.959, -13.423], [-6.973, 4.97, -13.178], [-1.453, 9.489, -12.904], [-2.154, 3.768, -13.134], [0.379, 4.93, -12.735], [-4.208, 11.645, -12.541], [-5.361, 6.74, -11.913], [0.295, 2.15, -11.758], [2.494, 8.954, -11.312], [-4.232, 2.303, -11.475], [-6.665, 9.374, -11.35], [-2.846, 5.319, -11.138], [-6.984, 4.208, -10.625], [-0.091, 5.573, -10.109], [4.425, 9.188, -8.97], [-4.655, 4.722, -8.683], [-0.024, 2.603, -8.319], [-4.696, 11.24, -8.202], [0.039, 11.33, -8.171], [-4.657, 7.358, -8.196], [-0.013, 7.431, -8.145], [2.269, 6.92, -6.585], [-2.282, 2.319, -6.528], [-2.32, 6.962, -6.589], [-2.428, 11.578, -6.561], [-6.939, 6.982, -6.574], [2.32, 9.278, -4.92], [-2.32, 4.639, -4.92], [-2.32, 9.278, -4.92], [-6.959, 4.639, -4.92], [-6.959, 9.278, -4.92], [-4.639, 9.278, -3.28], [0.0, 0.0, -3.28], [0.0, 4.639, -3.28], [0.0, 9.278, -3.28], [-4.639, 4.639, -3.28], [-4.639, 11.598, -1.64], [0.0, 2.32, -1.64], [0.0, 6.959, -1.64], [0.0, 11.598, -1.64], [-4.639, 6.959, -1.64], [-2.32, 6.959, 0.0], [-2.32, 11.598, 0.0], [-6.959, 6.959, 0.0], [2.32, 6.959, 0.0], [-2.32, 2.32, 0.0], [-2.32, 9.278, 1.64], [-6.959, 4.639, 1.64], [-6.959, 9.278, 1.64], [2.32, 9.278, 1.64], [-2.32, 4.639, 1.64], [0.0, 4.639, 3.28], [0.0, 9.278, 3.28], [-4.639, 4.639, 3.28], [-4.639, 9.278, 3.28], [0.0, 0.0, 3.28], [0.0, 6.959, 4.92], [0.0, 11.598, 4.92], [-4.639, 6.959, 4.92], [-4.639, 11.598, 4.92], [0.0, 2.32, 4.92], [-6.952, 6.695, 6.549], [2.351, 7.14, 6.597], [-2.284, 2.265, 6.521], [-2.33, 7.004, 6.504], [-2.322, 11.631, 6.584], [2.23, 4.59, 7.981], [2.062, 9.418, 8.234], [-2.325, 4.65, 8.139], [-7.348, 4.553, 8.332], [-2.133, 9.215, 8.217], [-4.669, 9.384, 9.328], [-4.823, 4.196, 9.335], [-0.001, 4.892, 9.701], [2.817, 9.974, 10.871], [0.994, 7.222, 11.051], [-4.889, 6.616, 11.161], [-0.102, 11.258, 11.22], [-2.008, 8.287, 11.43], [-3.806, 11.165, 11.596], [0.027, 3.268, 12.043], [3.53, 7.912, 12.566], [-6.295, 9.281, 12.738], [-3.115, 4.296, 12.873], [-7.538, 5.146, 12.855], [-1.164, 1.197, 13.467], [1.132, 6.664, 13.593], [-5.766, 2.881, 13.595], [-4.11, 7.488, 13.616], [-2.665, 9.849, 13.701], [-1.557, 6.373, 13.864], [0.688, 9.59, 14.097], [-6.582, 7.288, 15.034], [3.819, 7.865, 15.348], [-0.264, 4.134, 15.347], [-1.827, 8.299, 15.792], [-4.134, 3.365, 15.674], [0.447, 1.252, 15.74], [2.336, 5.325, 15.706], [-6.596, 4.475, 15.633], [-4.42, 9.147, 15.773], [-2.118, 1.732, 15.932], [0.533, 7.199, 16.074], [-4.047, 6.192, 16.221], [-1.964, 11.01, 16.516], [-6.034, 8.605, 17.893], [-1.394, 6.331, 17.858], [-3.61, 13.242, 17.888], [0.828, 11.016, 18.031], [-7.004, 6.263, 17.73], [-2.398, 3.942, 17.719], [-4.721, 10.896, 17.887], [-0.298, 8.721, 18.098], [-0.762, 1.547, 18.546], [-5.361, 4.04, 18.808], [1.574, 6.293, 18.573], [-3.122, 8.614, 18.805], [-5.37, 6.884, 19.897], [-0.766, 4.433, 19.87], [-3.022, 11.594, 20.01], [1.579, 9.233, 20.001], [1.503, 3.195, 19.929], [-3.073, 5.621, 19.901], [3.844, 7.976, 19.912], [-0.735, 10.43, 20.24], [-5.402, 9.833, 20.998], [-0.737, 7.482, 20.989], [-7.746, 5.069, 21.118], [-3.043, 2.763, 21.099], [-4.862, 5.129, 21.951], [-0.153, 2.85, 22.162], [-2.645, 9.837, 22.098], [2.11, 7.514, 22.034], [-1.404, 12.087, 22.33], [3.412, 9.739, 21.988], [-3.635, 7.428, 21.928], [1.022, 5.148, 21.786], [-4.241, 12.041, 23.81], [0.473, 9.703, 23.595], [-6.569, 7.464, 23.329], [-1.918, 5.133, 23.2], [-4.05, 3.576, 24.14], [0.443, 1.004, 24.168], [-1.915, 8.001, 23.993], [2.741, 5.684, 23.932], [-6.35, 4.724, 24.312], [-1.914, 2.097, 24.219], [-4.25, 8.999, 24.19], [0.377, 6.671, 24.026]]}}], "notes_on_the_results": {"notes": ["in cell 1 the two interfaces together are rich in the semiconductor's anions, as the search could choose among a face's endings and add atoms; a real contact with fewer to draw on could have another barrier", "a negative interface energy may mean that the two crystals gain by reacting, or may come from where a free chemical potential was put in its range. The barrier is that of the arrangements found, and another search could give a different one", "the search could add or remove atoms at the chemical potentials given, as if from a reservoir, and the interface energy includes what that gained; had the two crystals been their only source, with pure elements left over, the same cells would give 0.39 J/m², or less if those elements reacted in turn", "the calculated gap is 0.2 to 0.4 eV narrower than the measured one"]}, "run_times": ["structure search with the learned potential PET-MAD (162 atoms): 681 s on 16 vCPUs (AMD EPYC).", "r²SCAN relaxation in our DFT code (162 atoms): 284 s on 60 vCPUs (AMD EPYC).", "r²SCAN single point in our DFT code (162 atoms): 1,099 s on 60 vCPUs (AMD EPYC)."]}